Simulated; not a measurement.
{"formula": "BaAu2GaAl", "space_group": "P4/nmm", "property": "relaxed structure and formation energy", "method": {"name": "r²SCAN", "program": "our DFT code", "known_error": "On alloys and other crystals with few anions or none in our tests, it missed measured formation enthalpies by 0.05 eV per atom and volumes by 1.5% on average. Its competing phases and elements may have used any of our builds. Put on one zero, their energies agreed within 0.13 meV per atom in nine of ten, but about one magnetic run in fifty ended in another state."}, "notes": ["A learned potential took the relaxation's first steps, and DFT finished it. No distortion of lower symmetry was looked for, except any that an order of spins or orbitals brings, so the crystal may be unstable against one.", "The values with spin–orbit coupling rest on a further run, with no atom moved. All the others leave it out. In our tests on six compounds, our DFT code and VASP differed by 0.01 eV per atom on average in the coupling's effect on the formation energy.", "The hull is built from a list of measured and predicted phases of these elements, in the same method. Most of those were relaxed by a learned potential and then loosely by DFT, which in a few left the potential's cell as it was.", "In our tests the cohesive energies of 22 transition metals missed by 0.4 eV per atom on average, and a compound carries its elements' errors in proportion.", "The states at the Fermi level are averaged over about 0.1 eV.", "A label such as Au1 counts that element's sites, in the structure's order.", "The formation energy is relative to bcc Ba, fcc Au, α-Ga and fcc Al.", "Our list of phases has no other structure of this formula, so none was compared."], "values": {"formation_energy_eV_per_atom": -0.633, "energy_above_hull_meV_per_atom": 54, "cohesive_energy_eV_per_atom": 3.7, "band_gap_eV": 0.0, "states_at_fermi_level_per_eV_per_atom": 0.57, "unenhanced_sommerfeld_coefficient_mJ_per_K2_per_mol_of_atoms": 1.36, "density_g_per_cm3": 9.14, "volume_Å3_per_atom": 22.81, "magnetic_order": "none", "formation_energy_with_spin_orbit_eV_per_atom": -0.654, "band_gap_with_spin_orbit_eV": 0.0, "states_at_fermi_level_with_spin_orbit_per_eV_per_atom": 0.54, "dimensions_of_bonding": 3, "is_polar": false, "nearest_neighbours_Å": {"Au–Al": 2.63, "Au–Ga": 2.71, "Ba–Ga": 3.45}, "neighbours": {"Ba": "4 Ga at 3.45 Å, 8 Au at 3.53 Å and 5 Al (4 at 3.63 and 1 at 3.81 Å)", "Au1": "4 Al at 2.63 Å, 4 Au at 3.32 Å and 4 Ba at 3.53 Å", "Au2": "1 Al at 2.63 Å, 4 Ga at 2.71 Å and 4 Ba at 3.53 Å", "Ga": "4 Au at 2.71 Å, 4 Ga at 3.32 Å and 4 Ba at 3.45 Å", "Al": "5 Au at 2.63 Å and 5 Ba (4 at 3.63 and 1 at 3.81 Å)"}, "lowest_mixture_of_other_formulas": [{"formula": "BaAu3Al2", "space_group": "Pnma", "share_of_atoms": 0.6, "formation_energy_eV_per_atom": -0.714, "structure_is_by_analogy": true}, {"formula": "BaAuGa3", "space_group": "Cmcm", "share_of_atoms": 0.25, "formation_energy_eV_per_atom": -0.594, "structure_is_by_analogy": true}, {"formula": "BaAuGa", "space_group": "P2_13", "share_of_atoms": 0.15, "formation_energy_eV_per_atom": -0.738, "structure_is_from": "OQMD"}], "energy_above_that_mixture_meV_per_atom": 54}, "structure": {"origin_choice": 2, "cell": {"a": 4.701, "c": 10.321}, "sites": [["Ba", "2c", 0.25, 0.25, 0.2548], ["Au", "2a", 0.75, 0.25, 0], ["Au", "2c", 0.25, 0.25, 0.6309], ["Ga", "2b", 0.75, 0.25, 0.5], ["Al", "2c", 0.25, 0.25, 0.8856]], "relaxed_in": "r²SCAN", "before_relaxation": {"source": "a calculated one from the Open Quantum Materials Database", "space_group": "P4/nmm", "origin_choice": 2, "cell": {"a": 4.718, "c": 10.541}, "sites": [["Ba", "2c", 0.25, 0.25, 0.2548], ["Au", "2a", 0.75, 0.25, 0], ["Au", "2c", 0.25, 0.25, 0.6339], ["Ga", "2b", 0.75, 0.25, 0.5], ["Al", "2c", 0.25, 0.25, 0.8834]]}}, "notes_on_the_results": {"notes": ["No lower state came from starting with parallel spins."]}, "run_times": {"relaxation_and_ground_state": ["The learned potential PET-MAD, first guess at the structure, which DFT may not use (10 atoms): 11 s on 4 vCPUs (AMD EPYC).", "Our DFT code, r²SCAN single point, 5 runs (10 atoms): from 11 s (144 k-points, light settings) to 20 s (384 k-points) on 4 vCPUs (AMD EPYC), summing to 88 s.", "Our DFT code, r²SCAN relaxation (10 atoms, 192 k-points, 4 steps): 6 s on 16 vCPUs (AMD EPYC).", "Our DFT code, r²SCAN single point with band energies (10 atoms, 196 k-points, bands at 121 k-points): 10 s on 16 vCPUs (AMD EPYC).", "Our DFT code, r²SCAN single point with density of states (10 atoms, 72 k-points, 576-point k-mesh for the density of states): 23 s on 4 vCPUs (AMD EPYC).", "Our DFT code, r²SCAN+SOC single point with density of states (10 atoms, 72 k-points, 576-point k-mesh for the density of states): 20 s on 16 vCPUs (AMD EPYC).", "Together these used 18 vCPU-minutes."]}}